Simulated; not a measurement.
{"formula": "Ga2SbP", "space_group": "I-42d", "property": "point defect", "of": {"defect": "Mg on Ga's site"}, "method": {"name": "r²SCAN supercell at one k-point, searched from several starting structures in PBEsol, corrected for its size, and set against HSE06's band edges", "program": "VASP 6.6.1, with our DFT code for the band edges and the permittivity, and pydefect 0.10.1 for the correction", "known_error": "Twenty-four acceptors' levels were 0.26 eV from measured ones on average, and mostly too deep; formation energies were 0.5 eV off for Schottky and Frenkel pairs, nearly all in halides, and a like calculation of neutral oxygen vacancies was 0.8 eV off."}, "notes": ["Charges from +1 to −1 were calculated, in a supercell of 48 atoms whose images lie 10.8 Å apart. There, at one mean-value k-point, away from Γ, VASP relaxed ten defect structures with PBEsol, and then, with r²SCAN, the best at each charge that the defect held. A relaxation stops, often at its first step in the second functional, once it is predicted to gain under 4 meV more in the first or 8 meV in the second, and that gain is counted. One that runs out of steps may have up to 50 meV left. The size correction (after Kumagai and Oba) uses a static permittivity of 14.0.", "Only the nearest neighbours are listed, so longer bonds may be left out.", "The remaining notes are on the crystal's structure and ground state.", "The gap in r²SCAN is typically 20 to 30% too narrow, by our tests.", "With spin–orbit coupling a gap in r²SCAN is usually too narrow, so it needn't be nearer the real one than the gap without."], "caution": "Some of these results are doubtful; see the notes after them.", "values": {"host_band_gap_eV": 1.6, "stable_charges": [0, -1], "transition_levels": [{"charges": "0/-1", "above_valence_band_eV": 0.03, "below_conduction_band_eV": 1.57, "kind": "shallow acceptor"}], "formation_energy_with_fermi_level_at_valence_band_top_eV": {"0": 1.06, "-1": 1.09}, "formation_energy_with_fermi_level_in_mid_gap_eV": 0.29, "growth_for_these_energies": {"favours_the_defect": "most", "chemical_potentials_from_elements_at_0_K_eV": {"Mg": -0.98, "Ga": -0.47}, "in_equilibrium_with": ["the phases into which the crystal would decompose, in its place", "elemental Sb", "solid GaP from the Materials Project", "solid GaSb from the Materials Project", "solid Mg₃P₂ from the Materials Project"]}}, "structure": {"cell": {"a": 5.795, "c": 11.494}, "sites": [["Ga", "8d", 0.2872, 0.25, 0.125], ["Sb", "4a", 0, 0, 0], ["P", "4b", 0, 0, 0.5]], "relaxed_in": "r²SCAN", "starting_structure": "a calculated one from the Alexandria database"}, "ground_state": {"method": "r²SCAN", "program": "our DFT code", "energy_above_hull_meV_per_atom": 37, "magnetic_order": "none"}, "notes_on_the_results": {"notes": ["Aligned by the mean electrostatic potential, HSE06's valence-band top lies 0.19 eV below r²SCAN's, and its conduction-band bottom 0.19 eV above r²SCAN's, whose gap is 1.21 eV with the supercell's settings. These values leave out spin–orbit coupling, which narrows the ground state's gap by 0.10 eV. Unless it is said below, a deep level stays put while those edges move, so its depth changes by that edge's shift.", "The level (0/−1) is shallow: no deeper state of its hole was found by a search that began in PBEsol, and a hydrogen-like model with a calculated band mass of 0.39 free-electron masses binds it by roughly 0.027 eV.", "At a charge of −1, it has 2 P at 2.46 Å and 2 Sb at 2.73 Å, where Ga had 2 P at 2.38 Å and 2 Sb at 2.63 Å.", "These energies put the crystal 37 meV per atom above its competing phases of other formulas, so it is taken as level with them, which narrows the chemical potentials' range or fixes them.", "With the Fermi level at the valence-band top, the formation energy is 3.60 eV at a charge of +1. By these runs that charge is never stable, and in a larger cell the defect may not keep it.", "With the Fermi level less than 0.51 eV below the conduction-band bottom its energy is below zero, so it would form until it had pushed the Fermi level back."]}, "run_times": {"this_property": ["Our DFT code, r²SCAN single point (8 atoms, 75 k-points): 10 s on 4 vCPUs (Intel Xeon Platinum 8259CL).", "Our DFT code, HSE06 single point with band energies (8 atoms, 75 k-points, bands at 3 k-points): 62 s on 16 vCPUs (Intel Xeon).", "Our DFT code, r²SCAN single point with band energies (8 atoms, 5×5×5 k-mesh, bands at 4 k-points): 13 s on 4 vCPUs (Intel Xeon Platinum 8259CL).", "Our DFT code, r²SCAN DFPT Γ-point phonons, permittivity and Born charges with their ground state (8 atoms, 147 k-points, 9×9×9 k-mesh for the density and further k-points of its own for the field's response): 66 s on 16 vCPUs (AMD EPYC).", "pydefect, finite-size charge corrections, 9 runs: 2 to 3 s each on 4 vCPUs (Intel Xeon), summing to 20 s.", "Its runs, timed or not, include those on the perfect crystal, and any on an element, but not those behind its hull of competing phases."]}}